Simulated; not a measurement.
{"formula": "La10C4I15", "space_group": "P-1", "property": "Bader charges", "method": {"name": "r²SCAN+rVV10, with Bader's analysis of the density", "program": "our DFT code", "known_error": "In our tests on over 100 crystals, our DFT code's and VASP's mean charges of an element differed by 0.01 e in the median, and by about 0.3 e at most, in perchlorates, where our DFT code's match a calculation with all the electrons."}, "notes": ["Sites are numbered by element in the order of the structure's list, and are given only where an element's atoms differ by 0.05 e or more.", "A Bader charge is not an oxidation state: in a salt it's usually smaller, and in an alloy it also counts how the atoms share the space.", "Our own script averages the atoms' charges, and gives any maximum of the density on a bond between two like atoms of a non-metal or metalloid to those atoms.", "Electrons between the atoms, as in an electride, count as an atom's unless the density has a maximum there.", "The values leave out spin–orbit coupling."], "values": {"mean_charges_e": {"La": 1.61, "C": -1.41, "I": -0.7}, "charges_of_unlike_sites_e": {"La1": 1.62, "La2": 1.56, "La3": 1.6, "La4": 1.7, "La5": 1.58, "I1": -0.72, "I2": -0.69, "I3": -0.69, "I4": -0.69, "I5": -0.74, "I6": -0.69, "I7": -0.69, "I8": -0.69}, "mean_basin_volumes_Å3": {"La": 23.7, "C": 16.2, "I": 48.3}}, "structure": {"cell": {"a": 9.797, "b": 10.698, "c": 11.787, "alpha": 93.65, "beta": 114.47, "gamma": 109.3}, "sites": [["La", "2i", 0.2183, 0.612, 0.7389], ["La", "2i", 0.292, 0.9315, 0.9552], ["La", "2i", 0.3427, 0.249, 0.1665], ["La", "2i", 0.4013, 0.9613, 0.6551], ["La", "2i", 0.4702, 0.3143, 0.8938], ["C", "2i", 0.4522, 0.861, 0.8328], ["C", "2i", 0.4818, 0.7987, 0.937], ["I", "1a", 0, 0, 0], ["I", "2i", 0.0629, 0.3383, 0.2242], ["I", "2i", 0.1012, 0.688, 0.4607], ["I", "2i", 0.1421, 0.0533, 0.6998], ["I", "2i", 0.2009, 0.4049, 0.9363], ["I", "2i", 0.2795, 0.7626, 0.1797], ["I", "2i", 0.3559, 0.1306, 0.4152], ["I", "2i", 0.4024, 0.4644, 0.639]], "relaxed_in": "r²SCAN+rVV10", "starting_structure": "a calculated one from the Materials Project"}, "ground_state": {"method": "r²SCAN+rVV10", "program": "our DFT code", "energy_above_hull_meV_per_atom": 0, "magnetic_order": "none"}, "run_times": {"this_property": ["Our DFT code, r²SCAN+rVV10 single point with Bader charges (29 atoms, 100 k-points): 2.0 min on 16 vCPUs (AMD EPYC)."]}}